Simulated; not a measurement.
{"formula": "LiZnP", "space_group": "F-43m", "property": "formation and cohesive energy", "units": {"formation energy": "eV per atom", "cohesive energy": "eV per atom"}, "notes": ["The measured volume is a single paper's, mostly at room temperature, and other papers' can differ from it by 1 or 2%.", "These energies are for 0 K, without zero-point motion, and without spin–orbit coupling unless their method names it.", "The starting structure is a measured one from the Crystallography Open Database, with 3 atoms in the primitive cell.", "A method without structure_from relaxed the crystal itself. Its time sums all of its runs on this crystal, with any search of magnetic orders. A method with structure_from starts from that ground state, whose runs its time leaves out, and so does one with relaxed_again_from, which then relaxes the crystal by its own method. Runs on elements and free atoms, which many crystals share, are mostly left out too. Machines differ, so like runs' times can differ severalfold. K-points are counted before symmetry."], "calculated": {"the local density approximation": [{"method": "LDA", "program": "our DFT code", "notes": ["Its PAW files were made for PBE, and in tests two programs' LDA formation energies typically differed by 0.01 eV per atom, and by 0.02 in oxides."], "values": {"formation energy": -0.588}, "volume_above_measured_percent": -9.0, "vCPU_hours": 0.017, "longest_run": "Our DFT code, LDA single point (3 atoms, 6×6×6 k-mesh, spin-polarised): 3 s on 4 vCPUs (AMD EPYC)"}], "GGAs": [{"method": "AM05", "program": "VASP 6.6.1", "values": {"formation energy": -0.53}, "volume_above_measured_percent": -5.5}, {"method": "BLYP", "program": "our DFT code", "values": {"formation energy": -0.64}, "volume_above_measured_percent": 3.8, "vCPU_hours": 0.018, "longest_run": "Our DFT code, BLYP relaxation (3 atoms, 6×6×6 k-mesh, 5 steps): 4 s on 4 vCPUs (AMD EPYC)"}, {"method": "PBE", "program": "VASP 6.6.1", "values": {"formation energy": -0.572}, "volume_above_measured_percent": -1.3}, {"method": "PBE", "program": "our DFT code", "values": {"formation energy": -0.573}, "volume_above_measured_percent": -1.6, "vCPU_hours": 0.022, "longest_run": "Our DFT code, PBE single point (3 atoms, 6×6×6 k-mesh, spin-polarised): 3 s on 4 vCPUs (AMD EPYC)"}, {"method": "PBEsol", "program": "our DFT code", "values": {"formation energy": -0.556}, "volume_above_measured_percent": -5.6, "vCPU_hours": 0.017, "longest_run": "Our DFT code, PBEsol single point (3 atoms, 6×6×6 k-mesh, spin-polarised): 3 s on 4 vCPUs (AMD EPYC)"}, {"method": "PBEsol", "program": "VASP 6.6.1", "values": {"formation energy": -0.556}, "volume_above_measured_percent": -5.5}, {"method": "revPBE", "program": "our DFT code", "values": {"formation energy": -0.555}, "volume_above_measured_percent": 1.1, "vCPU_hours": 0.017, "longest_run": "Our DFT code, revPBE single point (3 atoms, 6×6×6 k-mesh, spin-polarised): 3 s on 4 vCPUs (AMD EPYC)"}, {"method": "RPBE", "program": "our DFT code", "values": {"formation energy": -0.553}, "volume_above_measured_percent": 1.8, "vCPU_hours": 0.017, "longest_run": "Our DFT code, RPBE single point (3 atoms, 6×6×6 k-mesh, spin-polarised): 3 s on 4 vCPUs (AMD EPYC)"}], "GGAs with dispersion forces": [{"method": "BEEF-vdW", "program": "VASP 6.6.1", "values": {"formation energy": -0.574}, "volume_above_measured_percent": -0.5}, {"method": "optB86b-vdW", "program": "VASP 6.6.1", "values": {"formation energy": -0.573}, "volume_above_measured_percent": -3.2}, {"method": "optB88-vdW", "program": "VASP 6.6.1", "values": {"formation energy": -0.612}, "volume_above_measured_percent": -1.6}, {"method": "PBE+D3", "program": "our DFT code", "values": {"formation energy": -0.596}, "volume_above_measured_percent": -7.0, "vCPU_hours": 0.018, "longest_run": "Our DFT code, PBE+D3 single point (3 atoms, 6×6×6 k-mesh, spin-polarised): 3 s on 4 vCPUs (AMD EPYC)"}, {"method": "rev-vdW-DF2", "program": "VASP 6.6.1", "values": {"formation energy": -0.576}, "volume_above_measured_percent": -2.9}, {"method": "revPBE+D3", "program": "our DFT code", "values": {"formation energy": -0.597}, "volume_above_measured_percent": -9.8, "vCPU_hours": 0.019, "longest_run": "Our DFT code, revPBE+D3 relaxation (3 atoms, 6×6×6 k-mesh, 5 steps): 4 s on 4 vCPUs (AMD EPYC)"}, {"method": "rVV10", "program": "VASP 6.6.1", "values": {"formation energy": -0.574}, "volume_above_measured_percent": -0.2}, {"method": "vdW-DF-cx", "program": "VASP 6.6.1", "values": {"formation energy": -0.547}, "volume_above_measured_percent": -3.9}, {"method": "vdW-DF2", "program": "VASP 6.6.1", "values": {"formation energy": -0.623}, "volume_above_measured_percent": 6.1}, {"method": "vdW-DF3-opt2", "program": "VASP 6.6.1", "values": {"formation energy": -0.577}, "volume_above_measured_percent": -3.6}], "meta-GGAs": [{"method": "LAK", "program": "VASP 6.6.1", "values": {"formation energy": -0.665}, "volume_above_measured_percent": -0.7}, {"method": "MS2", "program": "VASP 6.6.1", "values": {"formation energy": -0.535}, "volume_above_measured_percent": -4.8}, {"method": "r²SCAN", "program": "our DFT code", "values": {"formation energy": -0.656, "cohesive energy": 2.8}, "volume_above_measured_percent": -3.8, "vCPU_hours": 0.019, "longest_run": "Our DFT code, r²SCAN single point (3 atoms, 6×6×6 k-mesh, spin-polarised): 4 s on 4 vCPUs (AMD EPYC)"}, {"method": "r²SCAN", "program": "VASP 6.6.1", "values": {"formation energy": -0.656, "cohesive energy": 2.8}, "volume_above_measured_percent": -3.7}, {"method": "r²SCAN", "program": "ABINIT 10.8.3", "values": {"formation energy": -0.659}, "volume_above_measured_percent": -3.6}, {"method": "r²SCAN+D3", "program": "our DFT code", "values": {"formation energy": -0.671}, "volume_above_measured_percent": -6.1, "vCPU_hours": 0.019, "longest_run": "Our DFT code, r²SCAN+D3 single point (3 atoms, 6×6×6 k-mesh, spin-polarised): 4 s on 4 vCPUs (AMD EPYC)"}, {"method": "r²SCAN+D4", "program": "our DFT code", "values": {"formation energy": -0.653}, "volume_above_measured_percent": -4.9, "vCPU_hours": 0.019, "longest_run": "Our DFT code, r²SCAN+D4 single point (3 atoms, 6×6×6 k-mesh, spin-polarised): 4 s on 4 vCPUs (AMD EPYC)"}, {"method": "r²SCAN+rVV10", "program": "our DFT code", "values": {"formation energy": -0.643, "cohesive energy": 2.93}, "volume_above_measured_percent": -4.7, "vCPU_hours": 0.019, "longest_run": "Our DFT code, r²SCAN+rVV10 single point (3 atoms, 6×6×6 k-mesh, spin-polarised): 4 s on 4 vCPUs (AMD EPYC)"}, {"method": "SCAN", "program": "VASP 6.6.1", "values": {"formation energy": -0.632}, "volume_above_measured_percent": -4.8}], "hybrid functionals": [{"method": "B3LYP", "program": "our DFT code", "values": {"formation energy": -0.712}, "volume_above_measured_percent": 1.3, "vCPU_hours": 0.1, "longest_run": "Our DFT code, B3LYP single point with band energies (3 atoms, 6×6×6 k-mesh, bands at 1 k-point): 12 s on 16 vCPUs (AMD EPYC)"}, {"method": "HSE06", "program": "our DFT code", "values": {"formation energy": -0.645}, "volume_above_measured_percent": -2.5, "vCPU_hours": 0.067, "longest_run": "Our DFT code, HSE06 relaxation (3 atoms, 5×5×5 k-mesh, 4 steps): 6 s on 16 vCPUs (AMD EPYC)"}, {"method": "HSE06", "program": "VASP 6.6.1", "values": {"formation energy": -0.642}, "volume_above_measured_percent": -2.3}, {"method": "HSE06+D3", "program": "our DFT code", "values": {"formation energy": -0.68}, "volume_above_measured_percent": -8.2, "vCPU_hours": 0.088, "longest_run": "Our DFT code, HSE06+D3 relaxation (3 atoms, 5×5×5 k-mesh, 5 steps): 8 s on 16 vCPUs (AMD EPYC)"}, {"method": "HSEsol", "program": "our DFT code", "values": {"formation energy": -0.637}, "volume_above_measured_percent": -5.1, "vCPU_hours": 0.16, "longest_run": "Our DFT code, HSEsol single point with band energies (3 atoms, 6×6×6 k-mesh, bands at 1 k-point): 20 s on 16 vCPUs (AMD EPYC)"}, {"method": "PBE0", "program": "our DFT code", "values": {"formation energy": -0.655}, "volume_above_measured_percent": -2.8, "vCPU_hours": 0.072, "longest_run": "Our DFT code, PBE0 relaxation (3 atoms, 5×5×5 k-mesh, 4 steps): 6 s on 16 vCPUs (AMD EPYC)"}, {"method": "r²SCAN0", "program": "our DFT code", "values": {"formation energy": -0.709}, "volume_above_measured_percent": -3.8, "vCPU_hours": 0.12, "longest_run": "Our DFT code, r²SCAN0 single point (3 atoms, 6×6×6 k-mesh): 15 s on 16 vCPUs (Intel Xeon)"}, {"method": "r²SCANh", "program": "our DFT code", "values": {"formation energy": -0.678}, "volume_above_measured_percent": -3.8, "vCPU_hours": 0.062, "longest_run": "Our DFT code, r²SCANh relaxation (3 atoms, 5×5×5 k-mesh, 2 steps): 5 s on 16 vCPUs (AMD EPYC)"}]}, "without_a_value": [{"methods": ["revTPSS in VASP"], "why": "Our set-up doesn't run it."}, {"methods": ["r²SCAN-L in VASP"], "why": "Our set-up doesn't run it."}, {"methods": ["OFR2 in VASP"], "why": "Our set-up doesn't run it."}], "notes_on_the_results": {"notes_on_several_methods": [{"methods": ["MS2", "r²SCAN in our DFT code", "SCAN", "HSE06 in our DFT code"], "note": "Its formation energy is from bcc Li (space group Im-3m), hcp Zn (space group P6_3/mmc) and black P (space group Cmce; measured enthalpies usually start from red P or else from white P, which lies higher)."}]}}